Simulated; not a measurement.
{"formula": "PtZn6Ga12", "space_group": "R-3", "property": "relaxed structure and formation energy", "method": {"name": "r²SCAN", "program": "dft", "known_error": "On alloys and other crystals with few anions or none in our tests, it missed measured formation enthalpies by 0.05 eV per atom and volumes by 1.5% on average. Its competing phases and elements may have used any of our builds. Put on one zero, their energies agreed within 0.13 meV per atom in nine of ten, but about one magnetic run in fifty ended in another state."}, "notes": ["A learned potential took the relaxation's first steps, and DFT finished it. No distortion of lower symmetry was looked for, except any that an order of spins or orbitals brings, so the crystal may be unstable against one.", "The values with spin–orbit coupling rest on a further run, with no atom moved. All the others leave it out.", "The hull is built from a list of measured and predicted phases of these elements, in the same method. Most of those were relaxed by a learned potential and then loosely by DFT, which in a few left the potential's cell as it was.", "In our tests the cohesive energies of 22 transition metals missed by 0.4 eV per atom on average, and a compound carries its elements' errors in proportion.", "The states at the Fermi level are averaged over about 0.1 eV.", "A label such as Ga1 counts that element's sites, in the structure's order.", "The formation energy is relative to fcc Pt, hcp Zn and α-Ga.", "Our list of phases has no other structure of this formula, so none was compared."], "structure": {"cell": {"a": 10.613, "c": 10.169}, "sites": [["Pt", "3a", 0, 0, 0], ["Zn", "18f", 0.0342, 0.1586, 0.6872], ["Ga", "18f", 0.0571, 0.2675, 0.4332], ["Ga", "18f", 0.0638, 0.2539, 0.9277]], "relaxed_in": "r²SCAN", "before_relaxation": {"source": "a calculated one from the Alexandria database", "space_group": "R-3", "cell": {"a": 10.772, "c": 10.351}, "sites": [["Pt", "3a", 0, 0, 0], ["Zn", "18f", 0.0339, 0.1571, 0.69], ["Ga", "18f", 0.0588, 0.268, 0.4358], ["Ga", "18f", 0.0652, 0.2554, 0.9311]]}}, "values": {"formation_energy_eV_per_atom": -0.019, "energy_above_hull_meV_per_atom": 85, "cohesive_energy_eV_per_atom": 2.58, "band_gap_eV": 0.0, "states_at_fermi_level_per_eV_per_atom": 0.33, "unenhanced_sommerfeld_coefficient_mJ_per_K2_per_mol_of_atoms": 0.79, "density_g_per_cm3": 7.15, "volume_Å3_per_atom": 17.4, "magnetic_order": "none", "formation_energy_with_spin_orbit_eV_per_atom": -0.016, "band_gap_with_spin_orbit_eV": 0.0, "states_at_fermi_level_with_spin_orbit_per_eV_per_atom": 0.33, "dimensions_of_bonding": 3, "is_polar": false, "nearest_neighbours_Å": {"Pt–Ga": 2.54, "Zn–Ga": 2.56}, "neighbours": {"Pt": "6 Ga at 2.54 Å", "Zn": "6 Ga at 2.56 to 2.79 Å and 2 Zn at 2.66 Å", "Ga1": "4 Zn at 2.56 to 2.79 Å and 5 Ga at 2.67 to 2.92 Å", "Ga2": "1 Pt at 2.54 Å, 2 Zn at 2.61 and 2.66 Å and 5 Ga (1 at 2.67, 2 at 2.76 and 2 at 2.84 Å)"}, "shortest_distances_of_other_pairs_Å": {"Pt–Zn": 3.53}, "lowest_mixture_of_other_formulas": [{"formula": "Ga", "share_of_atoms": 0.632}, {"formula": "Pt2Zn11", "space_group": "I-43m", "share_of_atoms": 0.342, "formation_energy_eV_per_atom": -0.306, "structure_is_by_analogy": true}, {"formula": "Zn", "share_of_atoms": 0.026}], "energy_above_that_mixture_meV_per_atom": 85}, "notes_on_the_results": {"notes": ["No lower state came from starting with parallel spins."]}, "run_times": {"relaxation_and_ground_state": ["The learned potential PET-MAD, first guess at the structure, which DFT may not use (19 atoms): 9 s on 4 vCPUs (AMD EPYC).", "r²SCAN single point (19 atoms, 54 k-points, spin-polarised): 34 s on 4 vCPUs (Intel Xeon).", "r²SCAN single point, 4 runs (19 atoms): from 7 s (5×5×5 k-mesh, light settings) to 17 s (275 k-points) on 16 vCPUs (Intel Xeon), summing to 53 s.", "r²SCAN relaxation (19 atoms, 128 k-points, 7 steps): 27 s on 16 vCPUs (Intel Xeon).", "r²SCAN single point with band energies (19 atoms, 160 k-points, bands at 138 k-points): 39 s on 16 vCPUs (Intel Xeon).", "r²SCAN single point with density of states (19 atoms, 4×4×4 k-mesh, 8×8×8 k-mesh for the density of states): 19 s on 16 vCPUs (Intel Xeon).", "r²SCAN+SOC single point with density of states (19 atoms, 4×4×4 k-mesh, 8×8×8 k-mesh for the density of states): 62 s on 16 vCPUs (Intel Xeon).", "Together these used 56 vCPU-minutes."]}}